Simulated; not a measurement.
{"formula": "ZnSe2", "space_group": "Pa-3", "property": "spin–orbit splittings at the band edges", "method": {"name": "r²SCAN with spin–orbit coupling", "program": "dft", "known_error": "In our tests on 11 semiconductors with no atom heavier than tellurium, r²SCAN's split-off energies were typically 5% under the measured ones (in Carrier and Wei, arXiv:cond-mat/0403409), while its gaps are usually too narrow, and its spin splittings have had only one test against measurement (Sakano et al., arXiv:1205.3005)."}, "notes": ["The bands, and so the gap, were made self-consistent with spin–orbit coupling, with no atom moved.", "The crystal has an inversion, which with time reversal keeps every level twofold, so no band's spins are split.", "Coordinates of k are in the reciprocal axes of the conventional cell.", "The remaining notes are on the crystal's structure and ground state.", "The gap in r²SCAN is typically 20 to 30% too narrow, by our tests."], "values": {"r²SCAN_gap_without_the_coupling_eV": 1.14, "r²SCAN_gap_with_the_coupling_eV": 1.13, "valence_top_at": "Γ", "conduction_bottom_at": "near k = (0.19, 0.19, 0.19)", "valence_spin_splitting_meV": 0, "valence_spin_splitting_coefficient_α_eV_Å": 0, "conduction_spin_splitting_meV": 0, "conduction_spin_splitting_coefficient_α_eV_Å": 0}, "structure": {"cell": {"a": 6.307}, "sites": [["Zn", "4a", 0, 0, 0], ["Se", "8c", 0.3917, 0.3917, 0.3917]], "relaxed_in": "r²SCAN", "starting_structure": "a calculated one from the Materials Project"}, "ground_state": {"method": "r²SCAN", "program": "dft", "energy_above_hull_meV_per_atom": 135, "magnetic_order": "none"}, "notes_on_the_results": {"notes": ["Without the coupling, neither edge is a threefold level that lies clear of the other bands, so no split-off energy is given."]}, "run_times": {"this_property": ["r²SCAN+SOC single point with band energies (12 atoms, 54 k-points, with a search for the band edges over many further k-points): 7 s on 16 vCPUs (AMD EPYC)."]}}